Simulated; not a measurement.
{"formula": "ZrTi5Pd6", "space_group": "Cmmm", "property": "Bader charges", "method": {"name": "r²SCAN, with Bader's analysis of the density", "program": "our DFT code", "known_error": "In our tests on over 100 crystals, our DFT code's and VASP's mean charges of an element differed by 0.01 e in the median, and by about 0.3 e at most, in perchlorates, where our DFT code's match a calculation with all the electrons."}, "notes": ["Sites are numbered by element in the order of the structure's list, and are given only where an element's atoms differ by 0.05 e or more.", "A Bader charge is not an oxidation state: in a salt it's usually smaller, and in an alloy it also counts how the atoms share the space.", "Our own script averages the atoms' charges, and gives any maximum of the density on a bond between two like atoms of a non-metal or metalloid to those atoms.", "Electrons between the atoms, as in an electride, count as an atom's unless the density has a maximum there.", "The remaining notes are on the crystal's structure and ground state.", "r²SCAN can give a metal moments that are too large, or that the real one lacks, and can choose the wrong order."], "values": {"mean_charges_e": {"Zr": 1.46, "Ti": 1.23, "Pd": -1.27}, "charges_of_unlike_sites_e": {"Ti1": 1.28, "Ti2": 1.16, "Ti3": 1.28}, "mean_basin_volumes_Å3": {"Zr": 13.9, "Ti": 11.0, "Pd": 20.4}}, "structure": {"cell": {"a": 4.063, "b": 12.171, "c": 7.732}, "sites": [["Zr", "2a", 0, 0, 0], ["Ti", "2d", 0, 0, 0.5], ["Ti", "4i", 0, 0.3245, 0], ["Ti", "4j", 0, 0.3339, 0.5], ["Pd", "4l", 0, 0.5, 0.256], ["Pd", "8n", 0, 0.1678, 0.2565]], "relaxed_in": "r²SCAN", "starting_structure": "a calculated one from the Alexandria database"}, "ground_state": {"method": "r²SCAN", "program": "our DFT code", "energy_above_hull_meV_per_atom": 57, "magnetic_order": "ferrimagnetic", "kind_of_order_is_decided_in_this_method": false}, "run_times": {"this_property": ["Our DFT code, r²SCAN single point with Bader charges (12 atoms, 576 k-points, spin-polarised): 70 s on 16 vCPUs (Intel Xeon)."]}}